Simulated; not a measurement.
{"formula": "Li5Mn2Fe3O10", "space_group": "P-1", "property": "magnetic ground state among collinear orders", "method": {"name": "r²SCAN+U (U = 1.7 eV on Mn and 2.5 eV on Fe)", "program": "dft", "known_error": "On oxides and halides with a U in our tests, it told rightly whether a magnet has a net moment or is an antiferromagnet in 158 of 184, missed measured ordered moments by 0.3 μB on average, and gave an order to 10 of 11 that really have none. Its competing phases and elements may have used any of our builds. Put on one zero, their energies agreed within 0.13 meV per atom in nine of ten, but about one magnetic run in fifty ended in another state."}, "notes": ["The moments are spins alone, and a site's is that within a sphere whose radius is about 0.4 of its atom's shortest bond.", "A label such as Fe1 counts that element's sites, in the structure's order.", "In our tests on oxides, the gap in r²SCAN with a U missed measured ones by 0.5 eV on average, and was about as often too wide as too narrow."], "caution": "Some of these results are doubtful; see the notes after them.", "structure": {"cell": {"a": 5.042, "b": 5.233, "c": 7.746, "alpha": 105.82, "beta": 102.81, "gamma": 102.14}, "sites": [["Li", "1a", 0, 0, 0], ["Li", "2i", 0.1233, 0.2239, 0.7381], ["Li", "2i", 0.291, 0.5748, 0.0821], ["Mn", "2i", 0.4059, 0.8044, 0.8139], ["Fe", "1f", 0.5, 0, 0.5], ["Fe", "2i", 0.1908, 0.3899, 0.3879], ["O", "2i", 0.0603, 0.5971, 0.8371], ["O", "2i", 0.1707, 0.7806, 0.5624], ["O", "2i", 0.262, 0.0311, 0.2633], ["O", "2i", 0.3654, 0.1997, 0.9642], ["O", "2i", 0.4543, 0.3739, 0.6324]], "relaxed_in": "r²SCAN+U (U = 1.7 eV on Mn and 2.5 eV on Fe)", "starting_structure": "a calculated one from the Materials Project"}, "values": {"magnetic_order": "antiferromagnetic", "kind_of_order_is_decided_in_this_method": true, "net_moment_μB_per_formula_unit": 0.0, "site_moments_μB": {"Mn": [3.21, -3.21], "Fe1": [3.97, -3.97], "Fe2": [3.9, -3.9], "O1": [0.14, -0.14], "O2": [0.09, -0.09], "O3": [0.22, -0.22], "O4": [0.06, -0.06], "O5": [0.03, -0.03]}, "list_of_orders": [{"order": "the ground state's order (spins opposed in all of the Mn–Mn pairs at 2.88 Å, all of the Fe2–Mn pairs at 2.90 Å, none of the Fe1–Mn pairs at 2.97 Å, none of the Fe2–Mn pairs at 3.02 Å, all of the Fe1–Fe2 pairs at 4.06 Å and all of the Fe1–Mn pairs at 4.47 Å)", "energy_meV_per_magnetic_atom": -76}, {"order": "spins opposed in all of the Mn–Mn pairs at 2.88 Å, all of the Fe2–Mn pairs at 2.90 Å, none of the Fe1–Mn pairs at 2.97 Å, all of the Fe2–Mn pairs at 3.02 Å, all of the Fe1–Fe2 pairs at 4.06 Å and all of the Fe1–Mn pairs at 4.47 Å", "energy_meV_per_magnetic_atom": -74}, {"order": "spins opposed in all of the Mn–Mn pairs at 2.88 Å, none of the Fe2–Mn pairs at 2.90 Å, all of the Fe1–Mn pairs at 2.97 Å, all of the Fe2–Mn pairs at 3.02 Å, all of the Fe1–Fe2 pairs at 4.06 Å and all of the Fe1–Mn pairs at 4.47 Å", "energy_meV_per_magnetic_atom": -73}, {"order": "Fe opposed to Mn (spins opposed in none of the Mn–Mn pairs at 2.88 Å, all of the Fe2–Mn pairs at 2.90 Å, all of the Fe1–Mn pairs at 2.97 Å, all of the Fe2–Mn pairs at 3.02 Å, none of the Fe1–Fe2 pairs at 4.06 Å and all of the Fe1–Mn pairs at 4.47 Å)", "energy_meV_per_magnetic_atom": -45}, {"order": "parallel spins", "energy_meV_per_magnetic_atom": 0}]}, "ground_state": {"method": "r²SCAN+U", "program": "dft", "energy_above_hull_meV_per_atom": 40}, "notes_on_the_results": {"notes": ["By their coarse meshes of k-points, the list's energies can be several meV off.", "Spins are opposed in all of the Mn–Mn pairs at 2.86 Å and in all of the Fe2–Mn pairs at 2.88 Å. The spins form alternating (111) layers, 2.4 Å apart. The pairs that O bridges at over 140° are Fe–O–Fe at 4.05 Å (170°), all opposed; and Fe–O–Mn at 4.43 Å (175°), all opposed.", "This is the lowest state found from 38 collinear starts. The list's distances and energies, per Mn or Fe atom, are from rougher runs with fewer k-points, on the structure relaxed from parallel spins. With the two compared states relaxed and with the full k-points, this state lies 79 meV per Mn or Fe atom below parallel spins. The list leaves out further states, from −68 up.", "The electrons with a U may settle in several states, and this is the lowest that a search found in this cell."]}}